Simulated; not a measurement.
{"formula": "La15In4Al", "space_group": "P4/mmm", "property": "relaxed structure and formation energy", "method": {"name": "r²SCAN", "program": "dft", "known_error": "On alloys and other crystals with few anions or none in our tests, it missed measured formation enthalpies by 0.05 eV per atom and volumes by 1.5% on average. Its competing phases and elements may have used any of our builds. Put on one zero, their energies agreed within 0.13 meV per atom in nine of ten, but about one magnetic run in fifty ended in another state."}, "notes": ["A learned potential took the relaxation's first steps, and DFT finished it. No distortion of lower symmetry was looked for, except any that an order of spins or orbitals brings, so the crystal may be unstable against one.", "The hull is built from a list of measured and predicted phases of these elements, in the same method. Most of those were relaxed by a learned potential and then loosely by DFT, which in a few left the potential's cell as it was.", "The states at the Fermi level are averaged over about 0.1 eV.", "A label such as La1 counts that element's sites, in the structure's order.", "The formation energy is relative to double hcp La, tetragonal In and fcc Al.", "Our list of phases has no other structure of this formula, so none was compared."], "caution": "Some of these results are doubtful; see the notes after them.", "values": {"formation_energy_eV_per_atom": -0.352, "energy_above_hull_meV_per_atom": 13, "cohesive_energy_eV_per_atom": 3.96, "band_gap_eV": 0.0, "states_at_fermi_level_per_eV_per_atom": 1.27, "unenhanced_sommerfeld_coefficient_mJ_per_K2_per_mol_of_atoms": 2.99, "density_g_per_cm3": 6.59, "volume_Å3_per_atom": 32.38, "magnetic_order": "ferromagnetic", "kind_of_order_is_decided_in_this_method": false, "net_moment_μB_per_formula_unit": 3.6, "dimensions_of_bonding": 3, "is_polar": false, "nearest_neighbours_Å": {"La–Al": 3.52, "La–La": 3.52, "La–In": 3.58}, "neighbours": {"La1": "8 La at 3.52 Å and 4 Al at 3.58 Å [cuboctahedron]", "La2, La3, La4 and La6": "8 La at 3.58 to 3.60 Å and 4 In at 3.58 to 3.59 Å [cuboctahedron]", "La5": "8 La (2 at 3.52, 4 at 3.58 and 2 at 3.59 Å), 2 Al at 3.52 Å and 2 In at 3.61 Å [cuboctahedron]", "In1 and In2": "12 La at 3.58 to 3.61 Å [cuboctahedron]", "Al": "12 La (8 at 3.52 and 4 at 3.58 Å) [cuboctahedron]"}, "lowest_mixture_of_other_formulas": [{"formula": "La3In", "space_group": "P6_3/mmc", "share_of_atoms": 0.8, "formation_energy_eV_per_atom": -0.392, "structure_is_by_analogy": true}, {"formula": "La3Al", "space_group": "P6_3/mmc", "share_of_atoms": 0.2, "formation_energy_eV_per_atom": -0.259, "structure_is_from": "the Materials Project"}], "energy_above_that_mixture_meV_per_atom": 13}, "structure": {"cell": {"a": 5.059, "c": 25.304}, "sites": [["La", "1a", 0, 0, 0], ["La", "2e", 0, 0.5, 0.5], ["La", "2g", 0, 0, 0.1973], ["La", "2g", 0, 0, 0.3994], ["La", "4i", 0, 0.5, 0.0967], ["La", "4i", 0, 0.5, 0.2987], ["In", "2h", 0.5, 0.5, 0.1983], ["In", "2h", 0.5, 0.5, 0.3993], ["Al", "1c", 0.5, 0.5, 0]], "relaxed_in": "r²SCAN", "before_relaxation": {"source": "a calculated one from the Alexandria database", "space_group": "P4/mmm", "cell": {"a": 5.043, "c": 25.229}, "sites": [["La", "1a", 0, 0, 0], ["La", "2e", 0, 0.5, 0.5], ["La", "2g", 0, 0, 0.197], ["La", "2g", 0, 0, 0.399], ["La", "4i", 0, 0.5, 0.0963], ["La", "4i", 0, 0.5, 0.2983], ["In", "2h", 0.5, 0.5, 0.1978], ["In", "2h", 0.5, 0.5, 0.3992], ["Al", "1c", 0.5, 0.5, 0]]}}, "notes_on_the_results": {"notes": ["The La₃In in the mixture lies 6 meV per atom below a measured form, which is in space group Pm-3m (COD 1538828).", "The relaxed crystal is itself among the listed phases, one from Alexandria.", "The magnetic order is undecided, since the lowest states are too close to rank with confidence. DFT often gives a metal weak moments that the real one lacks, so this one's may not be real."]}, "run_times": {"relaxation_and_ground_state": ["The learned potential PET-MAD, first guess at the structure, which DFT may not use (20 atoms): 12 s on 4 vCPUs (AMD EPYC).", "r²SCAN single point, 2 runs (20 atoms): 22 s (50 k-points, light settings) and 2.0 min (25 k-points, spin-polarised) on 4 vCPUs (AMD EPYC).", "r²SCAN single point, 20 runs: from 16 s (20 atoms, 50 k-points, spin-polarised, light settings) to 3.8 min (20 atoms, 507 k-points, spin-polarised) on 16 vCPUs (AMD EPYC), summing to 17 min.", "r²SCAN relaxation (20 atoms, 64 k-points, spin-polarised, 4 steps): 70 s on 16 vCPUs (AMD EPYC).", "r²SCAN single point with band energies (20 atoms, 507 k-points, bands at 57 k-points, spin-polarised): 2.5 min on 16 vCPUs (AMD EPYC).", "Together these used 5.6 vCPU-hours."]}}